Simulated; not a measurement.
{"series": "On the fivefold site of the (01-12) face of a trifluoride of corner-sharing octahedra, TiCl₄ hands one Cl to a metal atom, and leaves with one of the surface's halogen atoms", "what_changes": "the compound", "about": "These values are gathered from the members' own records, and the series may have further members that aren't given here. A pair of members is compared in the methods that have both. The methods disagree on it if two put it in opposite orders, each by more than any stated margin, and it's otherwise too close to tell if one is within that margin. Signs are counted likewise. A percentage is null where the mean size is within the margin. Agreement between methods doesn't show that they're right.", "quantities": [{"quantity": "the largest rise on the whole way from the reactants to the products, any desorption included, in eV", "methods_and_checks": ["A model of a step in thermal atomic layer etching. Materials and reagents are varied systematically, so this pair needn't be a known or workable etch. A star marks what is bound to the surface. Each gas is the one written molecule, though some would condense or form dimers, as those of Al and Ga do strongly. Plane-wave PAW DFT on slabs in the DFT code, with no zero-point terms. A learned potential proposed the structures, r²SCAN+rVV10 converged them, and any other method is a single point on those. This sort missed our check against the temperatures at which chlorosilanes begin to exchange Cl for F on fluoride powders, which tests only an order. Over 14 cases, the path's highest point over the free reagent in r²SCAN+rVV10 put 16 of 22 like pairs (73%) in the measured order, where the mark was 75% and chance gives 50%. No other reagent or sort of surface was tested. Si(CH₃)₄, which doesn't react, lay above SiCl₄ on 5 of the 5 fluorides that have both values, where the mark was 5 of 6. No single step's measured barrier was found. RPBE has no dispersion term, so can put a state that dispersion binds, as it does a large adsorbed molecule, far too high. The methods' agreement is therefore also counted without it. A search with twice the effort and another seed led DFT to a highest saddle or a product over 0.1 eV lower in 8 of 28 repeated cases (by up to 1.19 eV), and to another sort of outcome in 3. On bare oxides alone, it found a lower one in 4 of 7. "], "members": [{"member": "AlF₃", "note": "F* + TiCl₄ → Cl* + TiFCl₃. Ti goes to a terminal F that isn't bonded to that Al atom. The Ti–F bond is already made at the path's start, and its forming may have a barrier. In r²SCAN+rVV10 this path's own products lie 0.6 eV above the saddle. No path was converged up to one of its minima, so a higher saddle may lie there. In r²SCAN+rVV10 another proposed path, which wasn't followed, has a saddle 0.3 eV lower. Once the gas had left, the ligand moved to another atom. Its own record lists a doubt.", "r²SCAN+rVV10": 1.76, "HSE06-D3(BJ)": 1.6, "rev-vdW-DF2": 1.37, "RPBE": 1.22, "ωB97M-V": 1.62}, {"member": "GaF₃", "note": "F* + TiCl₄ → Cl* + TiFCl₃. Ti goes to a terminal F that isn't bonded to that Ga atom. Once the gas had left, the ligand moved to another atom. In r²SCAN+rVV10 it is the leaving molecule's desorption (with any later settling of the surface), after the exchange, from the most strongly bound state that a separate search found, into which no path was calculated. Along the path alone it's 1.25 eV. No saddle was found on its path.", "r²SCAN+rVV10": 1.72, "HSE06-D3(BJ)": 1.45, "rev-vdW-DF2": 1.23, "RPBE": 0.41, "ωB97M-V": 1.61}], "agreement": {"margin": 0.03, "all methods but RPBE": {"on_each_member's_sign": {"agree": 2, "disagree": 0}, "on_each_pair's_order": {"agree": 0, "disagree": 0, "too_close_to_tell": 1}}, "all methods": {"on_each_member's_sign": {"agree": 2, "disagree": 0}, "on_each_pair's_order": {"agree": 0, "disagree": 0, "too_close_to_tell": 1}}, "HSE06-D3(BJ) against r²SCAN+rVV10": {"on_each_member's_sign": {"agree": 2, "disagree": 0}, "on_each_pair's_order": {"agree": 1, "disagree": 0}, "mean_difference": -0.215, "mean_absolute_difference_as_percent_of_the_mean_size": 12.4, "mean_absolute_difference_in_changes_between_members_as_percent_of_their_mean_size": 275.0}, "rev-vdW-DF2 against r²SCAN+rVV10": {"on_each_member's_sign": {"agree": 2, "disagree": 0}, "on_each_pair's_order": {"agree": 1, "disagree": 0}, "mean_difference": -0.44, "mean_absolute_difference_as_percent_of_the_mean_size": 25.3, "mean_absolute_difference_in_changes_between_members_as_percent_of_their_mean_size": 250.0}, "ωB97M-V against r²SCAN+rVV10": {"on_each_member's_sign": {"agree": 2, "disagree": 0}, "on_each_pair's_order": {"agree": 0, "disagree": 0, "too_close_to_tell": 1}, "mean_difference": -0.125, "mean_absolute_difference_as_percent_of_the_mean_size": 7.2, "mean_absolute_difference_in_changes_between_members_as_percent_of_their_mean_size": 75.0}, "RPBE against r²SCAN+rVV10": {"on_each_member's_sign": {"agree": 2, "disagree": 0}, "on_each_pair's_order": {"agree": 1, "disagree": 0}, "mean_difference": -0.925, "mean_absolute_difference_as_percent_of_the_mean_size": 53.2, "mean_absolute_difference_in_changes_between_members_as_percent_of_their_mean_size": 1925.0}}}, {"quantity": "the adsorption energy, in eV", "methods_and_checks": ["A model of a step in thermal atomic layer etching. Materials and reagents are varied systematically, so this pair needn't be a known or workable etch. A star marks what is bound to the surface. Each gas is the one written molecule, though some would condense or form dimers, as those of Al and Ga do strongly. Plane-wave PAW DFT on slabs in the DFT code, with no zero-point terms. A learned potential proposed the structures, r²SCAN+rVV10 converged them, and any other method is a single point on those. This sort missed our check against the temperatures at which chlorosilanes begin to exchange Cl for F on fluoride powders, which tests only an order. Over 14 cases, the path's highest point over the free reagent in r²SCAN+rVV10 put 16 of 22 like pairs (73%) in the measured order, where the mark was 75% and chance gives 50%. No other reagent or sort of surface was tested. Si(CH₃)₄, which doesn't react, lay above SiCl₄ on 5 of the 5 fluorides that have both values, where the mark was 5 of 6. No single step's measured barrier was found. RPBE has no dispersion term, so can put a state that dispersion binds, as it does a large adsorbed molecule, far too high. The methods' agreement is therefore also counted without it. A search with twice the effort and another seed led DFT to a highest saddle or a product over 0.1 eV lower in 8 of 28 repeated cases (by up to 1.19 eV), and to another sort of outcome in 3. On bare oxides alone, it found a lower one in 4 of 7. "], "members": [{"member": "AlF₃", "note": "F* + TiCl₄ → Cl* + TiFCl₃. The gas is bound as an adduct, by its Ti to the surface's F. Once the gas had left, the ligand moved to another atom. Its own record lists a doubt.", "r²SCAN+rVV10": -1.62, "HSE06-D3(BJ)": -1.49, "rev-vdW-DF2": -1.23, "RPBE": 0.07, "ωB97M-V": -1.55}, {"member": "GaF₃", "note": "F* + TiCl₄ → Cl* + TiFCl₃. The gas is bound as an adduct, by its Ti to the surface's F. Once the gas had left, the ligand moved to another atom.", "r²SCAN+rVV10": -1.68, "HSE06-D3(BJ)": -1.44, "rev-vdW-DF2": -1.23, "RPBE": 0.22, "ωB97M-V": -1.57}], "agreement": {"margin": 0.03, "all methods but RPBE": {"on_each_member's_sign": {"agree": 2, "disagree": 0}, "on_each_pair's_order": {"agree": 0, "disagree": 1}}, "all methods": {"on_each_member's_sign": {"agree": 0, "disagree": 2}, "on_each_pair's_order": {"agree": 0, "disagree": 1}}, "HSE06-D3(BJ) against r²SCAN+rVV10": {"on_each_member's_sign": {"agree": 2, "disagree": 0}, "on_each_pair's_order": {"agree": 0, "disagree": 1}, "mean_difference": 0.185, "mean_absolute_difference_as_percent_of_the_mean_size": 11.2, "mean_absolute_difference_in_changes_between_members_as_percent_of_their_mean_size": 183.3}, "rev-vdW-DF2 against r²SCAN+rVV10": {"on_each_member's_sign": {"agree": 2, "disagree": 0}, "on_each_pair's_order": {"agree": 0, "disagree": 0, "too_close_to_tell": 1}, "mean_difference": 0.42, "mean_absolute_difference_as_percent_of_the_mean_size": 25.5, "mean_absolute_difference_in_changes_between_members_as_percent_of_their_mean_size": 100.0}, "ωB97M-V against r²SCAN+rVV10": {"on_each_member's_sign": {"agree": 2, "disagree": 0}, "on_each_pair's_order": {"agree": 0, "disagree": 0, "too_close_to_tell": 1}, "mean_difference": 0.09, "mean_absolute_difference_as_percent_of_the_mean_size": 5.5, "mean_absolute_difference_in_changes_between_members_as_percent_of_their_mean_size": 66.7}, "RPBE against r²SCAN+rVV10": {"on_each_member's_sign": {"agree": 0, "disagree": 2}, "on_each_pair's_order": {"agree": 0, "disagree": 1}, "mean_difference": 1.79, "mean_absolute_difference_as_percent_of_the_mean_size": 108.8, "mean_absolute_difference_in_changes_between_members_as_percent_of_their_mean_size": 350.0}}}, {"quantity": "the reaction energy, in eV", "methods_and_checks": ["A model of a step in thermal atomic layer etching. Materials and reagents are varied systematically, so this pair needn't be a known or workable etch. A star marks what is bound to the surface. Each gas is the one written molecule, though some would condense or form dimers, as those of Al and Ga do strongly. Plane-wave PAW DFT on slabs in the DFT code, with no zero-point terms. A learned potential proposed the structures, r²SCAN+rVV10 converged them, and any other method is a single point on those. This sort missed our check against the temperatures at which chlorosilanes begin to exchange Cl for F on fluoride powders, which tests only an order. Over 14 cases, the path's highest point over the free reagent in r²SCAN+rVV10 put 16 of 22 like pairs (73%) in the measured order, where the mark was 75% and chance gives 50%. No other reagent or sort of surface was tested. Si(CH₃)₄, which doesn't react, lay above SiCl₄ on 5 of the 5 fluorides that have both values, where the mark was 5 of 6. No single step's measured barrier was found. RPBE has no dispersion term, so can put a state that dispersion binds, as it does a large adsorbed molecule, far too high. The methods' agreement is therefore also counted without it. A search with twice the effort and another seed led DFT to a highest saddle or a product over 0.1 eV lower in 8 of 28 repeated cases (by up to 1.19 eV), and to another sort of outcome in 3. On bare oxides alone, it found a lower one in 4 of 7. "], "members": [{"member": "AlF₃", "note": "F* + TiCl₄ → Cl* + TiFCl₃. Once the gas had left, the ligand moved to another atom. A first search with the ligand held on the reacting atom put it 0.6 eV higher in r²SCAN+rVV10. Its own record lists a doubt.", "r²SCAN+rVV10": 0.14, "HSE06-D3(BJ)": 0.11, "rev-vdW-DF2": 0.14, "RPBE": 0.17, "ωB97M-V": 0.07}, {"member": "GaF₃", "note": "F* + TiCl₄ → Cl* + TiFCl₃. Once the gas had left, the ligand moved to another atom. A first search with the ligand held on the reacting atom put it 0.2 eV higher in r²SCAN+rVV10.", "r²SCAN+rVV10": -0.42, "HSE06-D3(BJ)": -0.46, "rev-vdW-DF2": -0.44, "RPBE": -0.37, "ωB97M-V": -0.5}], "agreement": {"margin": 0.03, "all methods but RPBE": {"on_each_member's_sign": {"agree": 2, "disagree": 0}, "on_each_pair's_order": {"agree": 1, "disagree": 0}}, "all methods": {"on_each_member's_sign": {"agree": 2, "disagree": 0}, "on_each_pair's_order": {"agree": 1, "disagree": 0}}, "HSE06-D3(BJ) against r²SCAN+rVV10": {"on_each_member's_sign": {"agree": 2, "disagree": 0}, "on_each_pair's_order": {"agree": 1, "disagree": 0}, "mean_difference": -0.035, "mean_absolute_difference_as_percent_of_the_mean_size": 12.5, "mean_absolute_difference_in_changes_between_members_as_percent_of_their_mean_size": 1.8}, "rev-vdW-DF2 against r²SCAN+rVV10": {"on_each_member's_sign": {"agree": 2, "disagree": 0}, "on_each_pair's_order": {"agree": 1, "disagree": 0}, "mean_difference": -0.01, "mean_absolute_difference_as_percent_of_the_mean_size": 3.6, "mean_absolute_difference_in_changes_between_members_as_percent_of_their_mean_size": 3.6}, "ωB97M-V against r²SCAN+rVV10": {"on_each_member's_sign": {"agree": 2, "disagree": 0}, "on_each_pair's_order": {"agree": 1, "disagree": 0}, "mean_difference": -0.075, "mean_absolute_difference_as_percent_of_the_mean_size": 26.8, "mean_absolute_difference_in_changes_between_members_as_percent_of_their_mean_size": 1.8}, "RPBE against r²SCAN+rVV10": {"on_each_member's_sign": {"agree": 2, "disagree": 0}, "on_each_pair's_order": {"agree": 1, "disagree": 0}, "mean_difference": 0.04, "mean_absolute_difference_as_percent_of_the_mean_size": 14.3, "mean_absolute_difference_in_changes_between_members_as_percent_of_their_mean_size": 3.6}}}]}